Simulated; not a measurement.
{"formula": "MnBr2Cl2", "space_group": "C2/c", "property": "magnetic ground state among collinear orders", "method": {"name": "r²SCAN+U+rVV10 (U = 1.7 eV on Mn)", "program": "dft", "known_error": "On oxides and halides with a U in our tests, it told rightly whether a magnet has a net moment or is an antiferromagnet in 158 of 184, missed measured ordered moments by 0.3 μB on average, and gave an order to 10 of 11 that really have none. Its competing phases and elements may have used any of our builds. Put on one zero, their energies agreed within 0.13 meV per atom in nine of ten, but about one magnetic run in fifty ended in another state."}, "notes": ["The moments are spins alone, and a site's is that within a sphere whose radius is about 0.4 of its atom's shortest bond.", "In our tests on five chlorides and bromides, the gap in r²SCAN with a U was up to 1.5 eV too narrow."], "caution": "Some of these results are doubtful; see the notes after them.", "values": {"magnetic_order": "antiferromagnetic", "kind_of_order_is_decided_in_this_method": true, "net_moment_μB_per_formula_unit": 0.0, "site_moments_μB": {"Mn": [3.79, -3.79], "Cl": [0.05, -0.05]}, "list_of_orders": [{"order": "the ground state's order (spins opposed in all of the Mn–Mn pairs at 3.56 Å and all at 6.24 Å)", "energy_meV_per_magnetic_atom": -15.5}, {"order": "spins opposed in half of the Mn–Mn pairs at 3.56 Å and all at 6.24 Å", "energy_meV_per_magnetic_atom": -10.9}, {"order": "spins opposed in all of the Mn–Mn pairs at 3.56 Å and half at 6.24 Å", "energy_meV_per_magnetic_atom": -8.6}, {"order": "spins opposed in all of the Mn–Mn pairs at 3.56 Å and none at 6.24 Å", "energy_meV_per_magnetic_atom": -7.3}, {"order": "parallel spins", "energy_meV_per_magnetic_atom": 0}]}, "structure": {"cell": {"a": 10.293, "b": 8.936, "c": 6.47, "beta": 102.29}, "sites": [["Mn", "4e", 0, 0.0839, 0.25], ["Br", "8f", 0.1264, 0.3085, 0.3903], ["Cl", "8f", 0.1366, 0.0861, 0.9479]], "relaxed_in": "r²SCAN+U+rVV10 (U = 1.7 eV on Mn)", "starting_structure": "a calculated one, made by putting other elements into a structure from the Materials Project or the Crystallography Open Database and relaxing it with the learned potential PET-OMat"}, "ground_state": {"method": "r²SCAN+U+rVV10", "program": "dft", "energy_above_hull_meV_per_atom": 152}, "notes_on_the_results": {"notes": ["By their coarse meshes of k-points, the list's energies can be several meV off.", "The crystal's relaxation moved far from the starting structure.", "The crystal's strongest bonds, judged by their lengths, formed chains before its relaxation, and now form a three-dimensional network.", "Spins are opposed in all of the Mn–Mn pairs at 3.57 Å. The spins form alternating (001) layers, 3.2 Å apart.", "This is the lowest state found from 15 collinear starts. The list's distances and energies, per Mn, are from rougher runs with fewer k-points, on the structure to which parallel spins first relaxed. With the two compared states relaxed and with the full k-points, this state lies 12.7 meV per Mn below parallel spins. The list leaves out further states, from −5.4 up. In the list, the states at −8.6 and 0 are metals.", "The electrons with a U may settle in several states, and this is the lowest that a search found in this cell."]}}